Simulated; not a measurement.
{"formula": "RbW2MoO8", "space_group": "P-3m1", "property": "band gap", "method": {"name": "HSE06, without phonons or spin–orbit coupling", "program": "dft", "known_error": "In our one test on a magnet of a 4d or 5d metal HSE06's gap was about 2 eV wider than the measured one, and in 44 magnetic insulators of 3d metals it missed by 0.7 eV on average."}, "notes": ["Whether the gap is direct is judged in the zone of the magnetic cell, which is twice as large as the crystal's primitive cell and folds its bands.", "Excitations within a partly filled d shell can absorb light far below this gap.", "Spin–orbit coupling, which is left out, may change this gap.", "An atomic sphere holds only a third to three quarters of a 4d or 5d ion's spin.", "The remaining notes are on the crystal's structure and ground state.", "The gap in r²SCAN+U may be too narrow, but a U on Mo or W can also open a gap in a crystal that is really a metal.", "r²SCAN+U can choose the wrong magnetic order, or give one to a crystal that really has none."], "caution": "Some of these results are doubtful; see the notes after them.", "structure": {"cell": {"a": 5.846, "c": 7.503}, "sites": [["Rb", "1a", 0, 0, 0], ["W", "2d", "1/3", "2/3", 0.2582], ["Mo", "1b", 0, 0, 0.5], ["O", "2d", "1/3", "2/3", 0.0261], ["O", "6i", 0.1657, 0.8343, 0.3335]], "relaxed_in": "r²SCAN+U (U = 3 eV on W and 2.7 eV on Mo)", "starting_structure": "a calculated one from the Alexandria database"}, "values": {"band_gap_eV": 2.74, "gap_type": "indirect", "least_direct_gap_eV": 2.93, "band_gap_with_spin_orbit_eV": null, "sizes_of_the_largest_moments_within_atomic_spheres_μB": {"Mo": 1.66}}, "ground_state": {"method": "r²SCAN+U", "program": "dft", "energy_above_hull_meV_per_atom": 19, "band_gap_eV": 3.07, "band_gap_with_spin_orbit_eV": 3.02, "magnetic_order": "antiferromagnetic"}, "notes_on_the_results": {"notes": ["HSE06 can hold up moments and open a false gap in a compound of a 4d or 5d metal that is really a metal, as many ruthenates and molybdates are.", "HSE06 with spin–orbit coupling isn't set up here for magnets. The change that the coupling makes in r²SCAN+U would leave a gap of 2.69 eV, but what it does to this partly filled shell there needn't hold in HSE06."]}, "run_times": {"this_property": ["HSE06 single point with band energies (24 atoms, 16 k-points, bands at 4 k-points, spin-polarised): 43 s on 16 vCPUs (Intel Xeon).", "PBEsol+U single point (24 atoms, 9 k-points, spin-polarised): 17 s on 4 vCPUs (Intel Xeon).", "HSE06 single point (24 atoms, 16 k-points, spin-polarised): 35 s on 16 vCPUs (Intel Xeon).", "Together these used 22 vCPU-minutes."]}}